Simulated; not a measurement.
{"formula": "MgHg3Te4", "space_group": "Pmn2_1", "property": "surface energy and band edges", "of": {"face": "(1 1 0)", "termination": "HgTe, with HgTe at 0.50 Å, HgTe at 1.49 Å and MgTe at 1.99 Å beneath it as cut"}, "method": {"name": "r²SCAN+rVV10 on a slab, with HSE06 for the band edges that are marked so", "program": "dft", "known_error": "In our tests on ten faces, ionisation energies were on average 0.4 eV off in HSE06 and 0.8 in r²SCAN, and up to 1.1 and 1.7 too low (MgO), and seven faces' affinities 0.3 and 0.4 eV off on average, and up to 0.9 and 1.2; the surface energy is untested."}, "notes": ["The cut breaks 6.5 Hg–Te (2.82 to 2.83 Å) bonds per nm², for the two new faces together.", "The slab is bare and stoichiometric. A learned potential (PET-OMat) chose its cut and starting positions, from which r²SCAN+rVV10 relaxed it, with its middle held. A reconstruction may have been missed.", "The remaining notes are on the crystal's structure and ground state.", "The ground state's band edges weren't searched for again with spin–orbit coupling, so its gap with that may be too wide. The ground state's two gaps alone don't show whether spin–orbit coupling has inverted the bands.", "With spin–orbit coupling a gap in r²SCAN+rVV10 is usually too narrow, unless the bands are inverted, so it needn't be nearer the real one than the gap without."], "caution": "Some of these results are doubtful; see the notes after them.", "values": {"surface_energy_J_per_m2": 0.23, "ionisation_energy_eV": 5.31, "electron_affinity_eV": 4.86, "ionisation_energy_hse06_eV": 5.52, "electron_affinity_hse06_eV": 4.69, "gap_at_face_eV": 0.45, "tensile_surface_stress_averaged_over_directions_N_per_m": 0.2, "outer_atoms_move_out_from_slab_middle_A": {"Te": 0.14, "Hg": -0.7}}, "structure": {"cell": {"a": 9.175, "b": 7.948, "c": 7.549}, "sites": [["Mg", "2a", 0, 0.1667, 0], ["Hg", "2a", 0, 0.834, 0.5015], ["Hg", "4b", 0.2501, 0.6662, 0.0017], ["Te", "2a", 0, 0.1676, 0.3693], ["Te", "2a", 0, 0.8371, 0.8761], ["Te", "4b", 0.2475, 0.3315, 0.8764]], "relaxed_in": "r²SCAN+rVV10", "starting_structure": "a calculated one from the Alexandria database", "slab": {"atoms": 48, "thickness_A": 18.0, "surface_cell": {"a": 7.55, "b": 12.14, "gamma": 90.0}}}, "ground_state": {"method": "r²SCAN+rVV10", "program": "dft", "energy_above_hull_meV_per_atom": 18, "magnetic_order": "none"}, "notes_on_the_results": {"notes": ["The values leave out spin–orbit coupling, which takes the crystal's gap from 0.45 to 0.21 eV, and can move both band edges. If it inverts the bands, the real face may have states that cross the gap.", "Another cut of this face gives 0.29 J/m².", "The remaining notes are on the crystal's structure and ground state.", "In r²SCAN+rVV10, a gap as narrow as this crystal's is often half the real one, or less."]}, "run_times": {"this_property": ["The learned potential PET-OMat, first guess at the structure, which DFT may not use (16 atoms): 12 s on 4 vCPUs (AMD EPYC).", "The learned potential PET-OMat, screening and relaxations of candidate slabs, 3 runs (at most 128 atoms): from 42 s (1 face) to 4.0 min (13 faces) on 16 vCPUs, summing to 5.5 min.", "r²SCAN+rVV10 relaxation in a fixed cell, 10 runs (cell with vacuum): from 32 s (32 atoms, 9 k-points, 5 steps) to 80 s (48 atoms, 6 k-points, 5 steps) on 16 vCPUs, summing to 8.5 min.", "r²SCAN+rVV10 single point, 16 runs: from 16 s (16 atoms, 80 k-points) to 70 s (48 atoms, 16 k-points, cell with vacuum) on 16 vCPUs (AMD EPYC), summing to 10 min.", "r²SCAN+rVV10 single point, 3 runs: from 48 s (16 atoms, 4×4×4 k-mesh) to 60 s (32 atoms, 6 k-points, cell with vacuum) on 4 vCPUs, summing to 2.8 min.", "r²SCAN+rVV10 single point with band energies, 5 runs (48 atoms, cell with vacuum): from 99 s (16 k-points, bands at 14 k-points) to 2.5 min (12 k-points, bands at 14 k-points) on 16 vCPUs, summing to 10 min.", "r²SCAN+rVV10 single point with band energies, 2 runs (16 atoms, 36 k-points, bands at 1 k-point): 25 to 30 s each on 4 vCPUs (AMD EPYC).", "HSE06 single point (16 atoms, 36 k-points): 34 s on 32 vCPUs (AMD EPYC).", "HSE06 single point, 5 runs (32 atoms, cell with vacuum): from 88 s to 2.9 min (both of those: 6 k-points) on 16 vCPUs (AMD EPYC), summing to 11 min.", "Together these used 13 vCPU-hours.", "These runs were for 5 cuts of its faces together."]}}